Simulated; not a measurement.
{"formula": "Na2BaCoV2O8", "space_group": "P-3", "property": "relaxed structure and formation energy", "method": {"name": "r²SCAN+U (U = 2.3 eV on Co and 1 eV on V)", "program": "dft", "known_error": "On oxides and halides with a U in our tests, it missed measured formation enthalpies by 0.03 eV per atom and volumes by 1% on average. Its competing phases and elements may have used any of our builds. Put on one zero, their energies agreed within 0.13 meV per atom in nine of ten, but about one magnetic run in fifty ended in another state."}, "notes": ["A learned potential took the relaxation's first steps, and DFT finished it. No distortion of lower symmetry was looked for, except any that an order of spins or orbitals brings, so the crystal may be unstable against one.", "The hull is built from a list of measured and predicted phases of these elements, in the same method. Most of those were relaxed by a learned potential and then loosely by DFT, which in a few left the potential's cell as it was.", "The energies of the metals with a U, and of O₂, F₂ and Cl₂, each have a shift that is fitted to measured formation enthalpies.", "A label such as O1 counts that element's sites, in the structure's order.", "The formation energy is relative to bcc Na, bcc Ba, Co's fitted energy, V's fitted energy and O₂'s fitted energy.", "In our tests on oxides, the gap in r²SCAN with a U missed measured ones by 0.5 eV on average, and was about as often too wide as too narrow.", "r²SCAN+U can choose the wrong magnetic order, or give one to a crystal that really has none.", "With a U, an order of the d orbitals can distort a crystal far more than it really does."], "caution": "Some of these results are doubtful; see the notes after them.", "values": {"formation_energy_eV_per_atom": -2.453, "energy_above_hull_meV_per_atom": 0, "band_gap_eV": 2.8, "gap_is_direct": false, "least_direct_gap_eV": 3.08, "density_g_per_cm3": 4.21, "volume_Å3_per_atom": 13.3, "magnetic_order": "ferromagnetic", "kind_of_order_is_decided_in_this_method": false, "net_moment_μB_per_formula_unit": 3.0, "dimensions_of_bonding": 3, "is_polar": false, "nearest_neighbours_Å": {"V–O": 1.68, "Co–O": 2.09, "Na–O": 2.34, "Ba–O": 2.81}, "neighbours": {"Na": "7 O (1 at 2.34, 3 at 2.39 and 3 at 2.93 Å) [3 more O at 3.13 Å]", "Ba": "12 O (6 at 2.81 and 6 at 3.19 Å)", "Co": "6 O at 2.09 Å [CoO₆ octahedron]", "V": "4 O (1 at 1.68 and 3 at 1.72 Å) [VO₄ tetrahedron]", "O1": "1 V at 1.68 Å, 1 Na at 2.34 Å and 3 Ba at 3.19 Å", "O2": "1 V at 1.72 Å, 1 Co at 2.09 Å (V–O–Co 151°), 2 Na at 2.39 and 2.93 Å and 1 Ba at 2.81 Å"}, "shortest_distances_of_other_pairs_Å": {"Na–V": 3.04, "Na–Co": 3.4, "Ba–Co": 3.53, "Ba–V": 3.6, "Co–V": 3.69, "Na–Ba": 3.96, "Na–Na": 3.96}, "lowest_mixture_of_other_formulas": [{"formula": "BaCo2V2O8", "space_group": "I4_1/acd", "share_of_atoms": 0.464, "formation_energy_eV_per_atom": -2.327, "structure_is_from": "the Materials Project"}, {"formula": "Na3VO4", "space_group": "Pmn2_1", "share_of_atoms": 0.381, "formation_energy_eV_per_atom": -2.288, "structure_is_from": "the Materials Project"}, {"formula": "Ba3V2O8", "space_group": "R-3m", "share_of_atoms": 0.155, "formation_energy_eV_per_atom": -3.077, "structure_is_from": "the Materials Project"}], "energy_above_that_mixture_meV_per_atom": -25}, "measured": ["The calculation began from the structure of COD 1561565 (Sanjeewa et al., Journal of Solid State Chemistry, 2015, doi:10.1016/j.jssc.2015.07.039).", "Measured on BaNa2V2CoO8 (P-3m1): volume 13.47 Å³/atom (293 K, diffraction)."], "structure": {"cell": {"a": 5.519, "c": 7.058}, "sites": [["Na", "2d", "1/3", "2/3", 0.3329], ["Ba", "1a", 0, 0, 0], ["Co", "1b", 0, 0, 0.5], ["V", "2d", "1/3", "2/3", 0.7634], ["O", "2d", "1/3", "2/3", 0.002], ["O", "6g", 0.1017, 0.3381, 0.6792]], "relaxed_in": "r²SCAN+U (U = 2.3 eV on Co and 1 eV on V)", "before_relaxation": {"source": "a measured one from the Crystallography Open Database", "space_group": "P-3m1", "cell": {"a": 5.549, "c": 7.074}, "sites": [["Na", "2d", "1/3", "2/3", 0.3341], ["Ba", "1a", 0, 0, 0], ["Co", "1b", 0, 0, 0.5], ["V", "2d", "1/3", "2/3", 0.7642], ["O", "2d", "1/3", "2/3", 0.0019], ["O", "6i", 0.169, 0.831, 0.6807]]}}, "notes_on_the_results": {"notes": ["The crystal's relaxation began in space group P-3m1 with 14 atoms in the primitive cell, and didn't keep that symmetry.", "Through its 7 O, Na shares a face with 1 V, edges with 3 Na, 3 Ba and 3 Co, and corners with 3 Ba and 4 V. Through its 12 O, Ba shares faces with 2 Co, edges with 6 Na, 6 Ba and 6 V, and corners with 6 Na. Through its 6 O, Co shares faces with 2 Ba, edges with 6 Na, and corners with 6 V. Through its 4 O, V shares a face with 1 Na, edges with 3 Ba, and corners with 4 Na and 3 Co.", "Another structure of this formula, a measured one (COD 1561565) in space group P-3m1, lies 12 meV per atom above the crystal.", "The magnetic order is undecided, since the lowest states are too close to rank with confidence.", "The gap depends on the order: in r²SCAN+U and on the same k-points, another state, with opposed spins and no net moment, has a gap that is 0.06 eV wider.", "Occupations of the d shells' natural orbitals, out of 1 for each spin, with U = 2.3 eV on Co and 1 eV on V: Co, majority 1.00, 0.99 × 2, 0.98 × 2 and minority 0.99, 0.98, 0.11 × 2, 0.04; V, majority 0.37, 0.36 × 2, 0.30 × 2 and minority 0.35 × 2, 0.34, 0.30, 0.29.", "The electrons with a U may settle in several states, and this is the lowest that a search found in this cell. The orbitals with a U have less symmetry than the starting structure, and the atoms were free to follow.", "The band gap is indirect, from L to Γ. Both edges of the gap belong to the minority spin. The least direct gap within one spin lies at Γ."]}, "run_times": {"relaxation_and_ground_state": ["r²SCAN+U single point (14 atoms, 4×4×4 k-mesh, spin-polarised): 22 s on 4 vCPUs (AMD EPYC).", "r²SCAN+U search for the lowest filling of the orbitals, 3 runs (14 atoms, 18 k-points, spin-polarised, light settings): 15 s to 2.0 min each on 4 vCPUs (AMD EPYC), summing to 3.9 min.", "r²SCAN+U single point, 13 runs (14 atoms): from 15 s to 32 s (both of those: 48 k-points, spin-polarised) on 4 vCPUs (AMD EPYC), summing to 4.5 min.", "r²SCAN+U single point, 5 runs (spin-polarised): from 9 s (14 atoms, 4×4×4 k-mesh, light settings) to 16 s (28 atoms, 32 k-points, light settings) on 16 vCPUs (AMD EPYC), summing to 67 s.", "r²SCAN+U relaxation, 6 runs (spin-polarised): from 16 s (14 atoms, 48 k-points, 6 steps) to 48 s (28 atoms, 140 k-points, 2 steps) on 16 vCPUs (AMD EPYC), summing to 3.1 min.", "r²SCAN+U single point with band energies, 3 runs (14 atoms, 280 k-points, spin-polarised): from 18 s (bands at 33 k-points) to 39 s (bands at 200 k-points) on 16 vCPUs (AMD EPYC), summing to 81 s.", "Together these used 2.1 vCPU-hours."]}}